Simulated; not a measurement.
{"formula": "SmSbO4", "space_group": "P2_1/c", "property": "electronic permittivity and Born charges", "method": {"name": "HSE06 perturbation theory, with the ions held, on the structure from r²SCAN", "program": "our DFT code", "known_error": "In our tests of HSE06 on 19 crystals without moments, the electronic permittivity was typically 2% from the measured one, and at worst 35% too low, but no tested crystal had 4f in the core."}, "notes": ["The indices and the reflectance, at normal incidence, hold well below the gap and above the vibrations, and the polarisability is by Clausius and Mossotti's relation. A single permittivity is a mean over directions, and the single index and the reflectance follow from the mean electronic permittivity. The principal indices are listed lowest first, and the birefringence is their spread.", "Tensors have x along a and y in the plane of a and b, and a Born tensor is that of the atom at its site's listed position, with a row for each direction of the field. An element's sites are numbered in the structure's order.", "The structure's stability wasn't tested in HSE06.", "The values leave out spin–orbit coupling.", "The remaining notes are on the crystal's structure and ground state.", "Sm is calculated as trivalent, with its 4f electrons held in the core, so their moment and levels are left out. Its PAW file is pslibrary's, regenerated with an added f projector that was set by agreement with VASP.", "Sm's empty 4f level may really lie below the conduction band, and narrow the gap.", "The gap in r²SCAN is usually too narrow, unless a real 4f level lies inside it.", "The ground state's values with spin–orbit coupling are our DFT code's without it, plus the changes that VASP finds in r²SCAN, since our DFT code can't add it with our PAW files that hold 4f electrons in the core."], "caution": "Some of these results are doubtful; see the notes after them.", "structure": {"cell": {"a": 7.641, "b": 5.447, "c": 7.596, "beta": 99.67}, "sites": [["Sm", "4e", 0.1478, 0.2251, 0.396], ["Sb", "4e", 0.3368, 0.731, 0.1966], ["O", "4e", 0.1183, 0.5224, 0.1735], ["O", "4e", 0.1742, 0.4996, 0.626], ["O", "4e", 0.3317, 0.6332, 0.9427], ["O", "4e", 0.4373, 0.0909, 0.8013]], "relaxed_in": "r²SCAN", "starting_structure": "a calculated one from the Materials Project"}, "values": {"electronic_permittivity": 3.91, "refractive_index": 1.98, "principal_refractive_indices": [1.947, 1.985, 2.001], "birefringence": 0.054, "reflectance_below_the_gap": 0.108, "electronic_polarisability_Å3_per_formula_unit": 9.16, "electronic_permittivity_tensor": [[3.8, 0, 0.04], [0, 4.0, 0], [0.04, 0, 3.93]], "born_charges_e": [{"site": "Sm", "mean": 3.98, "tensor": [[3.73, 0.18, -0.04], [0, 4.24, 0.04], [-0.09, 0.02, 3.97]]}, {"site": "Sb", "mean": 5.01, "tensor": [[4.79, -0.19, 0.06], [0.31, 5.06, -0.07], [0.06, 0.56, 5.19]]}, {"site": "O1", "mean": -2.35, "tensor": [[-2.65, 0.01, -0.19], [0, -2.36, 0.25], [-0.08, 0.24, -2.05]]}, {"site": "O2", "mean": -2.27, "tensor": [[-1.8, -0.28, -0.04], [-0.29, -2.54, -0.35], [-0.04, -0.38, -2.46]]}, {"site": "O3", "mean": -2.22, "tensor": [[-1.53, -0.36, 0.29], [-0.34, -1.97, -0.14], [0.22, 0.01, -3.15]]}, {"site": "O4", "mean": -2.15, "tensor": [[-2.54, -0.7, -0.08], [-0.54, -2.42, -0.38], [-0.07, -0.37, -1.49]]}]}, "ground_state": {"method": "r²SCAN", "program": "our DFT code", "energy_above_hull_meV_per_atom": 0, "magnetic_order_without_4f_moments": "none"}, "notes_on_the_results": {"notes": ["The field's k-mesh was a little too coarse. So HSE06's response is corrected by two thirds of the change that r²SCAN shows from that mesh to a converged one, since HSE06's electronic permittivity changed by about that share in our tests. Uncorrected, the mean electronic permittivity is 3.86.", "The remaining notes are on the crystal's structure and ground state.", "Learned potentials relaxed some other structures of this formula and put them higher, and DFT didn't calculate them, so one may still be lower."]}, "run_times": {"this_property": ["Our DFT code, HSE06 single point (24 atoms, 8 k-points): 54 s on 16 vCPUs (AMD EPYC).", "Our DFT code, HSE06 DFPT permittivity and Born charges with their ground state (24 atoms, 8 k-points): 10 min on 16 vCPUs (AMD EPYC).", "Our DFT code, r²SCAN DFPT permittivity and Born charges with their ground state, 2 runs (24 atoms): 56 s (8 k-points) and 4.6 min (32 k-points, 256-point k-mesh for the field's response in a reduced basis) on 16 vCPUs (AMD EPYC).", "Together these used 4.4 vCPU-hours."]}}